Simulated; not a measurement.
{"material": "amorphous SiO₂/largely crystalline HfO₂ with an oxide layer of 75% Ca and 25% V", "family": "dipole layers between amorphous silica and largely crystalline hafnia", "design": {"dopant": "Ca", "codopant": "V", "share": 25}, "added_cations_1e14_per_cm2": {"Ca": 5.44, "V": 1.81}, "method": "Learned potentials made this structure. NEP89 quenched the two films, and PET-MAD relaxed them, and then, with every mass set to 25 u, melted the middle of the stack at 5000 K, held it at 3200 K for 4.5 ps, cooled it to 1400 K in 9 ps and then to 100 K, and relaxed it. r²SCAN at 500 eV (PAW, Γ point, dipole correction) then relaxed it for up to 12 steps, towards 0.12 eV/Å. Atoms tagged 0 stayed where the potentials put them, and those tagged 2 moved as one body. The undoped stacks' and crystalline oxides' values were calculated beforehand in the DFT code, with the same PAW files. A threshold shift is the vacuum step of a blank, which is the same stack with a layer of HfO₂, less this stack's.", "check_against_measurements": "This method missed its check: for six elements, differences between mean shifts were 0.32 V off, where 0.25 was allowed and predicting no change gives 0.44. That supports a large change's direction, and not its size. The other quantities are unchecked. No measured shift was compared for Ca. No measured shift was compared for V.", "limits": "There is no silicon channel, gate metal or fixed charge, and the layer was put at the interface by hand. The potentials have no explicit long-range electrostatics. PET-MAD's energies favour large dipoles more than r²SCAN's do, so it probably exaggerates differences between layers. The slab's free faces can set its gap. The melt's height is fixed by an assumed volume for each oxide, which the added thickness mostly repeats.", "note": "This is one small glass. Its step scatters from glass to glass by 0.6 to 1.2 V, depending on the layer, so only the mean of many is a prediction. A state's shares are as the DFT code divides it among the atoms, and another division would give other shares.", "zero_of_the_shifts": "The blank only adds HfO₂ to HfO₂, which should shift nothing, yet its vacuum step lies 0.26 ± 0.05 V from that of the stack with no layer, for an unknown cause. So the zero of these shifts is unsure by about that much, and those from the blank were mostly more negative than the measured ones.", "threshold_shift_of_all_cells_V": {"mean": -0.585, "standard_error": 0.078, "cells": 127, "mean_from_the_stack_with_no_layer": -0.326}, "r2SCAN": {"vacuum_step_hafnia_less_silica_eV": -0.551, "slab_gap_eV": 3.039, "highest_filled_state_shares": {"O": 0.93, "Si": 0.0, "Hf": 0.05, "V": 0.01, "Ca": 0.01}, "lowest_empty_state_shares": {"O": 0.29, "Si": 0.01, "Hf": 0.01, "V": 0.68, "Ca": 0.01}, "threshold_shift_V": -1.066, "largest_force_left_eV_per_angstrom": 0.241, "dopants": {"Ca": {"effective_coordination_number": 5.09, "oxygen_bond_angstrom": 2.367, "share_of_its_oxygens_on_Si": 0.46, "share_of_its_oxygens_on_Hf": 0.5}, "V": {"effective_coordination_number": 3.66, "oxygen_bond_angstrom": 1.699, "share_of_its_oxygens_on_Si": 0.25, "share_of_its_oxygens_on_Hf": 0.38}}, "Si_O_Si_bridges": 41, "oxygens_on_one_Si": 14, "O_O_bonds": 0}, "structure_from_the_learned_potentials": {"cell_angstrom": [10.5, 10.5, 29.0], "elements": "O O O O Si O Si O O O O O Si O O Si Si Si O Si Si O O O Si O Si O O Si O O O Si O O O O O Si Si O O Si O O O O O Si Si O O O O O O Si Si O Si O O O Si Si O O Si O O Si O O Hf Hf O O O O O O O O O Hf Hf O Hf O Hf Hf Hf Hf O O Hf O Hf O O O O O O O O Hf Hf O Hf Hf Hf O O O Hf O O O O O O Hf O Hf O O O O O O Hf Hf O O O Hf O O O O Hf Hf V O O O O O V Ca O Ca O O O Ca Ca O Ca Ca O", "tags": "1011000011011110101110010000111011011111000100010111010000001110010100101121121211222112121112222122121112122222112222212112111112122121111222121111111111111111111", "positions_angstrom": [[5.102, 8.199, 13.044], [8.443, 6.073, 7.834], [5.859, 4.796, 14.863], [5.2, 0.323, 11.882], [9.724, 2.888, 8.316], [2.887, 0.908, 8.02], [4.263, 3.494, 6.988], [10.034, 6.24, 5.824], [0.921, 9.144, 10.061], [0.249, 8.37, 12.452], [4.219, 4.968, 6.321], [9.379, 6.358, 10.477], [3.765, 1.722, 9.141], [5.368, 5.426, 9.489], [9.477, 4.997, 13.123], [7.697, 0.242, 5.845], [0.882, 8.482, 13.982], [8.454, 5.959, 6.201], [7.422, 1.389, 11.13], [3.322, 3.604, 11.19], [6.148, 4.816, 10.752], [3.634, 6.554, 8.183], [2.22, 6.694, 6.018], [9.831, 0.188, 11.474], [1.938, 1.7, 6.934], [7.77, 4.581, 5.611], [6.352, 8.117, 6.105], [4.83, 7.526, 5.961], [7.598, 4.501, 10.082], [6.143, 0.502, 10.605], [9.69, 2.739, 11.961], [3.028, 2.708, 6.232], [8.923, 8.834, 9.016], [8.795, 5.447, 9.314], [8.655, 2.882, 7.128], [9.35, 1.867, 9.5], [6.268, 6.029, 11.887], [2.258, 3.66, 12.36], [1.956, 10.384, 12.176], [9.044, 1.552, 11.055], [7.491, 9.409, 8.488], [9.236, 10.458, 5.402], [0.541, 7.594, 7.919], [0.629, 9.723, 11.544], [6.641, 9.567, 5.373], [3.904, 3.24, 8.58], [10.012, 4.357, 8.95], [6.732, 9.681, 9.889], [6.643, 8.289, 7.688], [3.891, 6.05, 9.67], [9.158, 3.434, 13.47], [3.992, 7.082, 10.94], [7.672, 0.173, 7.479], [3.552, 5.652, 15.89], [0.144, 10.117, 7.687], [0.609, 8.67, 5.518], [5.844, 3.1, 6.817], [0.024, 8.908, 8.767], [0.727, 7.261, 6.319], [7.322, 1.73, 5.293], [4.232, 4.845, 14.648], [3.07, 2.103, 10.556], [2.853, 4.903, 10.238], [1.306, 0.767, 5.762], [0.179, 10.134, 6.056], [4.83, 6.806, 12.356], [0.671, 2.4, 7.734], [7.665, 2.961, 13.61], [3.73, 6.478, 6.585], [7.495, 7.1, 5.559], [5.24, 1.138, 9.394], [7.357, 3.101, 6.2], [6.911, 6.171, 17.032], [4.818, 5.241, 19.994], [7.321, 7.18, 23.279], [0.925, 3.769, 19.581], [7.257, 9.28, 18.898], [8.468, 1.93, 23.707], [10.395, 3.44, 17.804], [8.795, 3.682, 21.894], [7.28, 1.914, 19.209], [1.992, 8.77, 19.497], [3.218, 5.426, 23.704], [0.821, 3.677, 21.701], [0.782, 8.93, 23.659], [10.229, 1.991, 16.489], [9.006, 9.109, 18.121], [8.47, 8.928, 23.707], [6.24, 3.593, 19.611], [6.069, 3.682, 21.694], [3.786, 9.781, 12.997], [3.557, 5.388, 18.439], [0.838, 7.062, 19.527], [7.321, 3.68, 23.28], [3.224, 8.934, 23.703], [6.028, 8.932, 23.648], [4.66, 8.932, 22.173], [4.288, 7.253, 18.125], [9.912, 8.931, 22.184], [3.223, 1.931, 23.703], [3.943, 0.635, 14.272], [3.54, 3.68, 21.886], [5.196, 3.928, 17.66], [8.629, 8.712, 16.167], [10.246, 2.851, 14.602], [3.544, 7.181, 21.894], [9.812, 7.326, 18.193], [4.66, 1.932, 22.173], [7.324, 0.179, 23.28], [0.779, 1.932, 23.661], [9.912, 1.931, 22.186], [2.074, 3.679, 23.284], [6.056, 0.394, 19.519], [4.825, 0.367, 17.802], [8.793, 7.183, 21.888], [6.023, 5.431, 23.651], [2.074, 7.18, 23.284], [6.07, 7.179, 21.692], [0.822, 7.183, 21.7], [3.818, 3.304, 14.629], [3.543, 0.183, 21.887], [10.026, 9.042, 20.029], [1.716, 1.723, 16.26], [2.078, 0.18, 23.285], [2.647, 3.438, 18.391], [2.279, 7.232, 16.013], [1.718, 6.401, 17.709], [0.103, 1.95, 20.09], [4.811, 1.964, 20.079], [0.776, 5.435, 23.652], [2.502, 8.416, 13.971], [8.466, 5.433, 23.703], [4.657, 5.43, 22.175], [3.335, 1.841, 17.437], [6.028, 1.933, 23.647], [4.843, 9.152, 20.044], [2.176, 5.467, 19.915], [3.635, 9.161, 18.403], [2.49, 0.65, 18.702], [8.796, 0.18, 21.894], [0.822, 0.179, 21.704], [6.071, 0.18, 21.694], [0.819, 0.117, 19.624], [9.908, 5.434, 22.179], [8.936, 9.814, 14.919], [8.152, 9.226, 13.586], [5.033, 3.722, 11.407], [0.546, 7.238, 14.948], [2.701, 8.983, 16.636], [10.169, 5.326, 19.983], [6.458, 4.67, 16.533], [5.676, 2.142, 13.622], [8.636, 0.862, 15.567], [0.449, 4.746, 11.387], [4.015, 5.74, 13.278], [7.823, 3.749, 16.548], [7.443, 5.06, 19.391], [8.56, 6.986, 12.548], [9.008, 5.269, 17.892], [0.224, 9.866, 14.568], [2.02, 2.038, 13.972], [6.277, 7.1, 19.4], [10.179, 0.277, 17.873]]}, "structure_after_r2SCAN": {"cell_angstrom": [10.5, 10.5, 29.0], "elements": "O O O O Si O Si O O O O O Si O O Si Si Si O Si Si O O O Si O Si O O Si O O O Si O O O O O Si Si O O Si O O O O O Si Si O O O O O O Si Si O Si O O O Si Si O O Si O O Si O O Hf Hf O O O O O O O O O Hf Hf O Hf O Hf Hf Hf Hf O O Hf O Hf O O O O O O O O Hf Hf O Hf Hf Hf O O O Hf O O O O O O Hf O Hf O O O O O O Hf Hf O O O Hf O O O O Hf Hf V O O O O O V Ca O Ca O O O Ca Ca O Ca Ca O", "tags": "1011000011011110101110010000111011011111000100010111010000001110010100101121121211222112121112222122121112122222112222212112111112122121111222121111111111111111111", "positions_angstrom": [[5.093, 8.262, 13.009], [8.443, 6.073, 7.834], [5.67, 5.361, 14.905], [5.176, 0.333, 11.862], [9.724, 2.888, 8.316], [2.887, 0.908, 8.02], [4.263, 3.494, 6.988], [10.034, 6.24, 5.824], [0.905, 9.142, 10.066], [0.213, 8.47, 12.476], [4.219, 4.968, 6.321], [9.397, 6.394, 10.454], [3.764, 1.728, 9.149], [5.397, 5.424, 9.469], [9.542, 5.107, 13.086], [7.697, 0.242, 5.845], [0.816, 8.627, 14.02], [8.454, 5.959, 6.201], [7.401, 1.421, 11.152], [3.352, 3.627, 11.211], [6.17, 4.837, 10.752], [3.634, 6.554, 8.183], [2.22, 6.694, 6.018], [9.842, 0.257, 11.442], [1.938, 1.7, 6.934], [7.77, 4.581, 5.611], [6.352, 8.117, 6.105], [4.83, 7.526, 5.961], [7.62, 4.519, 10.087], [6.137, 0.518, 10.608], [9.629, 2.809, 11.966], [3.028, 2.708, 6.232], [8.922, 8.827, 8.998], [8.807, 5.457, 9.318], [8.655, 2.882, 7.128], [9.314, 1.889, 9.497], [6.277, 6.096, 11.841], [2.25, 3.666, 12.352], [1.969, 10.42, 12.121], [9.025, 1.606, 11.06], [7.491, 9.409, 8.488], [9.236, 10.458, 5.402], [0.541, 7.594, 7.919], [0.624, 9.78, 11.531], [6.641, 9.567, 5.373], [3.904, 3.24, 8.58], [10.012, 4.357, 8.95], [6.749, 9.703, 9.892], [6.643, 8.289, 7.688], [3.934, 6.073, 9.658], [9.145, 3.568, 13.455], [4.061, 7.203, 10.822], [7.672, 0.173, 7.479], [3.163, 5.696, 15.613], [0.144, 10.117, 7.687], [0.609, 8.67, 5.518], [5.844, 3.1, 6.817], [0.024, 8.908, 8.767], [0.727, 7.261, 6.319], [7.322, 1.73, 5.293], [4.114, 5.035, 14.472], [3.084, 2.132, 10.557], [2.904, 4.943, 10.267], [1.306, 0.767, 5.762], [0.179, 10.134, 6.056], [4.844, 6.902, 12.256], [0.671, 2.4, 7.734], [7.612, 3.241, 13.612], [3.73, 6.478, 6.585], [7.495, 7.1, 5.559], [5.243, 1.143, 9.382], [7.357, 3.101, 6.2], [6.516, 6.424, 17.195], [4.446, 5.441, 20.035], [6.878, 7.34, 23.271], [0.454, 3.925, 19.6], [6.916, 9.45, 18.853], [8.025, 2.09, 23.698], [10.044, 3.556, 17.746], [8.352, 3.841, 21.886], [6.903, 2.055, 19.372], [1.588, 8.889, 19.502], [2.775, 5.586, 23.696], [0.378, 3.837, 21.693], [0.338, 9.089, 23.651], [10.217, 2.094, 16.465], [8.667, 9.272, 18.05], [8.027, 9.088, 23.699], [5.884, 3.762, 19.628], [5.626, 3.842, 21.686], [3.744, 9.826, 13.007], [3.102, 5.519, 18.594], [0.406, 7.226, 19.532], [6.878, 3.84, 23.272], [2.781, 9.093, 23.695], [5.585, 9.091, 23.64], [4.217, 9.092, 22.165], [3.787, 7.354, 17.986], [9.469, 9.09, 22.176], [2.78, 2.09, 23.694], [3.94, 0.701, 14.241], [3.097, 3.84, 21.878], [4.726, 4.087, 17.716], [8.378, 8.937, 16.079], [10.215, 2.978, 14.596], [3.101, 7.341, 21.886], [9.4, 7.482, 18.162], [4.217, 2.092, 22.165], [6.88, 0.339, 23.272], [0.336, 2.092, 23.653], [9.468, 2.091, 22.178], [1.63, 3.839, 23.275], [5.728, 0.477, 19.541], [4.539, 0.435, 17.836], [8.35, 7.343, 21.88], [5.58, 5.591, 23.643], [1.63, 7.34, 23.276], [5.627, 7.339, 21.684], [0.379, 7.343, 21.692], [4.021, 3.442, 14.413], [3.1, 0.343, 21.878], [9.612, 9.212, 20.002], [1.732, 1.997, 16.432], [1.635, 0.34, 23.277], [2.216, 3.625, 18.621], [2.039, 7.302, 16.12], [1.278, 6.436, 17.724], [-0.327, 2.095, 20.076], [4.321, 2.128, 19.897], [0.333, 5.594, 23.644], [2.43, 8.526, 14.022], [8.023, 5.593, 23.695], [4.214, 5.59, 22.167], [3.241, 2.066, 17.885], [5.584, 2.093, 23.639], [4.466, 9.255, 20.026], [1.742, 5.688, 20.03], [3.216, 9.313, 18.389], [2.181, 0.745, 18.84], [8.353, 0.34, 21.886], [0.379, 0.339, 21.696], [5.628, 0.339, 21.686], [0.436, 0.264, 19.633], [9.464, 5.593, 22.171], [8.828, 10.017, 14.841], [8.082, 9.475, 13.473], [5.062, 3.737, 11.389], [0.374, 7.395, 14.954], [2.262, 9.138, 16.666], [9.727, 5.494, 19.966], [5.987, 4.979, 16.602], [5.751, 2.118, 13.618], [8.549, 1.08, 15.443], [0.493, 4.813, 11.392], [3.922, 5.828, 13.046], [7.288, 3.998, 16.601], [7.071, 5.21, 19.406], [8.584, 7.076, 12.534], [8.628, 5.415, 17.845], [0.134, 10.022, 14.558], [2.149, 2.201, 14.131], [5.898, 7.269, 19.403], [9.926, 0.406, 17.82]]}, "run_times": ["melt and quench of 2 cells with the learned potential PET-MAD, 64 runs (163 atoms): 2,409 to 5,309 s each on 4 vCPUs (AMD EPYC, Intel Xeon).", "r²SCAN relaxation, 127 runs (163 atoms): 123 to 1,104 s each on 16 vCPUs (AMD EPYC, Intel Xeon).", "HSE06 single point, 4 runs (163 atoms): 705 to 958 s each on 16 vCPUs (AMD EPYC, Intel Xeon)."]}